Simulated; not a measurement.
{"formula": "AgBiAuTe3", "space_group": "P2_1/m", "property": "Bader charges", "method": {"name": "r²SCAN+rVV10, with Bader's analysis of the density", "program": "our DFT code", "known_error": "In our tests on over 100 crystals, our DFT code's and VASP's mean charges of an element differed by 0.01 e in the median, and by about 0.3 e at most, in perchlorates, where our DFT code's match a calculation with all the electrons."}, "notes": ["Sites are numbered by element in the order of the structure's list, and are given only where an element's atoms differ by 0.05 e or more.", "A Bader charge is not an oxidation state: in a salt it's usually smaller, and in an alloy it also counts how the atoms share the space.", "Our own script averages the atoms' charges, and gives any maximum of the density on a bond between two like atoms of a non-metal or metalloid to those atoms.", "Electrons between the atoms, as in an electride, count as an atom's unless the density has a maximum there.", "The values leave out spin–orbit coupling."], "structure": {"cell": {"a": 8.485, "b": 4.387, "c": 9.319, "beta": 98.15}, "sites": [["Ag", "2e", 0.1493, 0.25, 0.1558], ["Bi", "2e", 0.6559, 0.25, 0.1807], ["Au", "2e", 0.5978, 0.25, 0.5069], ["Te", "2e", 0.0906, 0.25, 0.8495], ["Te", "2e", 0.2193, 0.25, 0.462], ["Te", "2e", 0.6143, 0.25, 0.8585]], "relaxed_in": "r²SCAN+rVV10", "starting_structure": "a calculated one from the Alexandria database"}, "values": {"mean_charges_e": {"Ag": 0.19, "Bi": 0.72, "Au": -0.24, "Te": -0.22}, "charges_of_unlike_sites_e": {"Te1": -0.36, "Te2": 0.05, "Te3": -0.36}, "mean_basin_volumes_Å3": {"Ag": 20.1, "Bi": 26.8, "Au": 23.2, "Te": 33.9}}, "ground_state": {"method": "r²SCAN+rVV10", "program": "our DFT code", "energy_above_hull_meV_per_atom": 70, "magnetic_order": "none"}, "run_times": {"this_property": ["Our DFT code, r²SCAN+rVV10 single point with Bader charges (12 atoms, 252 k-points): 26 s on 16 vCPUs (Intel Xeon)."]}}